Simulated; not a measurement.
{"formula": "Rb4ZnBi2", "space_group": "R-3m", "property": "electric field gradients and quadrupole couplings", "method": {"name": "r²SCAN+rVV10", "program": "dft", "known_error": "In our tests on 74 crystals, 83 quadrupole couplings of various elements lay typically 10% from the measured ones, and within 25% four times in five, though small ones can be far off."}, "notes": ["The gradients are for atoms at rest. Vzz is the tensor's principal value of largest size. A coupling is the size of eQVzz/h, for the isotope's tabulated quadrupole moment Q (Stone, IAEA, INDC(NDS)-0833, 2021, and for Bi arXiv:2503.19488). A site's number counts its element's sites in the structure's order. The gradients are calculated with harder PAW data than usual, which can change the gradients at elements other than Bi by about a tenth.", "Spin–orbit coupling is left out, which can move the gradients at and beside Bi. In our tests it moved some heavy elements' by next to nothing, and Bi's in Bi₂Se₃ by over half.", "The remaining notes are on the crystal's structure and ground state.", "The ground state's two gaps alone don't show whether spin–orbit coupling has inverted the bands.", "Without spin–orbit coupling, the gap in r²SCAN+rVV10 of a compound of Pb, Bi or Po can be far wider than the real one, as it is in PbTe and Bi₂Te₃.", "With spin–orbit coupling a gap in r²SCAN+rVV10 is usually too narrow, unless the bands are inverted, so it needn't be nearer the real one than the gap without."], "structure": {"cell": {"a": 6.265, "c": 29.909}, "sites": [["Rb", "6c", 0, 0, 0.2085], ["Rb", "6c", 0, 0, 0.3745], ["Zn", "3a", 0, 0, 0], ["Bi", "6c", 0, 0, 0.0851]], "relaxed_in": "r²SCAN+rVV10", "starting_structure": "a calculated one from the Open Quantum Materials Database"}, "values": {"sites": {"Rb1": {"Vzz_1e21_V_per_m2": 1.13, "asymmetry": 0.0, "isotope": "87Rb", "quadrupole_coupling_size_MHz": 3.65, "highest_NQR_line_MHz": 1.83}, "Rb2": {"Vzz_1e21_V_per_m2": 4.91, "asymmetry": 0.0, "isotope": "87Rb", "quadrupole_coupling_size_MHz": 15.8, "highest_NQR_line_MHz": 7.92}, "Zn": {"Vzz_1e21_V_per_m2": -13.5, "asymmetry": 0.0, "isotope": "67Zn", "quadrupole_coupling_size_MHz": 39.7, "highest_NQR_line_MHz": 11.9}, "Bi": {"Vzz_1e21_V_per_m2": 28.1, "asymmetry": 0.0, "Vzz_axis": "along c (towards a neighbouring Zn)", "isotope": "209Bi", "quadrupole_coupling_size_MHz": 286, "highest_NQR_line_MHz": 47.7}}}, "ground_state": {"method": "r²SCAN+rVV10", "program": "dft", "energy_above_hull_meV_per_atom": 10, "magnetic_order": "none"}, "notes_on_the_results": {"notes": ["By Löwdin's projections, Bi's p orbital along the axis of Vzz holds 1.38 electrons, and the two across it 1.62 each on average. These counts move charge from anions to cations, so they compare only between sites with like neighbours, and to about 0.03 electron. In our tests such counts followed large changes of a gradient, but not always those of about 10%.", "The remaining notes are on the crystal's structure and ground state.", "The crystal lies 10 meV per atom above another structure of this formula, one built by analogy with a form of K₄ZnBi₂, in space group C222_1."]}, "run_times": {"this_property": ["r²SCAN+rVV10 single point with electric field gradients (7 atoms, 108 k-points, 800 eV cutoff): 72 s on 4 vCPUs (Intel Xeon).", "r²SCAN+rVV10 single point (7 atoms, 108 k-points): 25 s on 4 vCPUs (Intel Xeon).", "Together these used 6.5 vCPU-minutes."]}}